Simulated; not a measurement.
{"formula": "CsRbTlSb", "space_group": "Imm2", "property": "Bader charges", "method": {"name": "r²SCAN+rVV10, with Bader's analysis of the density", "program": "our DFT code", "known_error": "In our tests on over 100 crystals, our DFT code's and VASP's mean charges of an element differed by 0.01 e in the median, and by about 0.3 e at most, in perchlorates, where our DFT code's match a calculation with all the electrons."}, "notes": ["A Bader charge is not an oxidation state: in a salt it's usually smaller, and in an alloy it also counts how the atoms share the space.", "Our own script averages the atoms' charges, and gives any maximum of the density on a bond between two like atoms of a non-metal or metalloid to those atoms.", "The values leave out spin–orbit coupling.", "The remaining notes are on the crystal's structure and ground state.", "With spin–orbit coupling a gap in r²SCAN+rVV10 is usually too narrow, so it needn't be nearer the real one than the gap without."], "caution": "The crystal's structure or ground state is in some doubt; see the notes after the results.", "values": {"mean_charges_e": {"Cs": 0.67, "Rb": 0.73, "Tl": -0.25, "Sb": -1.14}, "mean_basin_volumes_Å3": {"Cs": 40.0, "Rb": 32.0, "Tl": 43.0, "Sb": 53.2}}, "structure": {"cell": {"a": 4.642, "b": 6.195, "c": 11.689}, "sites": [["Cs", "2a", 0, 0, 0], ["Rb", "2b", 0, 0.5, 0.1875], ["Tl", "2b", 0, 0.5, 0.767], ["Sb", "2a", 0, 0, 0.4279]], "relaxed_in": "r²SCAN+rVV10", "starting_structure": "a calculated one from the Alexandria database"}, "ground_state": {"method": "r²SCAN+rVV10", "program": "our DFT code", "energy_above_hull_meV_per_atom": 11, "magnetic_order": "none"}, "notes_on_the_results": {"notes": ["The remaining notes are on the crystal's structure and ground state.", "In r²SCAN+rVV10, a gap as narrow as this crystal's is often half the real one, or less.", "Spin–orbit coupling takes the ground state's density of states at the Fermi level from 0.00 to 0.07 per eV per atom."]}, "run_times": {"this_property": ["Our DFT code, r²SCAN+rVV10 single point with Bader charges (4 atoms, 240 k-points): 22 s on 4 vCPUs (Intel Xeon)."]}}